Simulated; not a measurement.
{"property": "hyperfine couplings of a paramagnetic defect, as ESR and ENDOR would see them", "host": "4H-SiC", "formula": "SiC", "defect": "Ag on a site of Si", "symbol": "Ag_Si", "charge": -2, "spin_S": "1/2", "lies_on": "the hexagonal site of Si", "method": "Every coupling is calculated by DFT, and not measured, in the plane-wave PAW program VASP 6.6.1 (a patched build), with the tensors as in Szász, Hornos, Marsman and Gali (Phys. Rev. B 88, 075202). Each is under its method's name: the screened hybrid HSE06; DD-PBE0, an unscreened hybrid with a share of 1/ε∞ = 0.151 of exact exchange (with ε∞ from r²SCAN in our DFT code); the meta-GGA r²SCAN; or the GGA PBEsol. With less exact exchange a trapped carrier tends to spread further. The cell has 160 sites, on r²SCAN's lattice from our DFT code, with the Γ point alone, a cutoff of 400 eV and the PAW files Ag_sv_GW, C and Si_GW. The starting structure and the spin came from an earlier search over sites, shapes and spins, in r²SCAN and HSE06 in our DFT code. HSE06 relaxed it at that spin, aiming at forces under 0.05 eV/Å. Each method was then made self-consistent at that one structure and spin, from HSE06's orbitals. To show the one k-point's error, which is probably smaller in the hybrids, PBEsol was also run on a 2×2×2 Monkhorst–Pack mesh. The contact term includes VASP's perturbative term for the core's polarisation at Ag and C, which VASP finds with a GGA's potential in every method. It leaves out the frozen core's polarisation at Si. The calculation is scalar-relativistic, with no spin–orbit coupling, and so has no g shift and no orbital term. It has no vibrations either. Nuclear spins, moments and abundances are from EasySpin's table, after Stone (IAEA INDC(NDS)-0658 and 0650).", "lab_check": "For transition-metal guests' own nuclei, the method missed its check against 28 measured couplings: HSE06's median error in a coupling's size was 39%, with 8 within 30%. DD-PBE0's was 39%, r²SCAN's 51% and PBEsol's 48%. Even the 16 d³ and d⁵ ions of V to Fe, which have little orbital moment, were all too small in size in HSE06, by 30 to 57%. The 5 d⁷ and d⁸ ions of Co, Ni and Cu, whose orbital term is left out, were all too large, by 15 to 216%. For nuclei other than transition-metal guests' own, the method passed its check against 73 measured couplings of 45 centres: HSE06's median error in a coupling's size was 7%, with 65 within 30%. DD-PBE0's was 7%, r²SCAN's 10% and PBEsol's 19%. HSE06's median error in 16 measured quadrupole couplings' sizes was 8%, and 58 of 71 centres had the point group of their source's model. Signs weren't checked, and many of the measured values were read from abstracts or from others' tables. Another 8 measured centres have no finished calculation.", "known_error": "In tests in HSE06 on a few centres, the largest coupling of the atom with the most spin changed by up to 7% in a cell twice as large (5 centres, in SiC, AlN, Si₃N₄ and HfO₂), by up to 3% with a higher cutoff and finer grids (9 centres), and by under 1% when relaxed further (10). In the first two of those tests, weaker couplings changed by up to 11% and 6%. All of those were at the Γ point. For five more centres in smaller cells of InGaZnO₄, In₂O₃ and ZnO, three of them at a mean-value point, the higher cutoff and finer grids changed none by over 4%. In narrower gaps the spin reaches further, and the errors are larger: for Se⁺ in Si, in PBEsol, 512 sites on a mesh changed the nearest Si's coupling by about 20%, and a weaker one by over a factor of two. Each PAW file was tested on a few small radicals or free ions, against all-electron X2C in PySCF in the same functional, with the coupling's operator by our own code. Each isotope below has VASP's error in a for the worst test with s-like spin, and for the worst with pure p or d spin, whose a comes from polarisation alone, where there was such a test. Those errors are percentages of the all-electron HSE06 value, and a positive one lies on the side away from zero. With p or d spin, much of r²SCAN's and PBEsol's difference from HSE06 in a is this error in the core's treatment, so b and the atoms' spins compare the functionals more fairly. The field gradients weren't tested in that way. Quadrupole couplings of B, Zn, Ga, Ge and In may be somewhat off. Searching 47 defects again, with three times the random moves, found a state that was over 0.1 eV lower at 5 of their 154 stable charges (3%), all in oxides.", "definitions": "Couplings are for H = S·A·I, with the state's whole spin S, and include the sign of the isotope's magnetic moment. The isotropic part a is the contact term. The axial part b is half of the dipolar principal value of largest size, so an axial tensor has a + 2b along its axis and a − b across it. At g = 2, 28.0 MHz splits a line by 1 mT. Vzz is the electric field gradient's principal value of largest size, and η is |Vxx − Vyy|/|Vzz|. In the methods other than HSE06, b and Vzz are from the principal values whose axes lie nearest to HSE06's. An atom's spin is the net spin, in electrons, of all the space that is nearer to it than to any other atom, so a vacancy's is shared among its neighbours. The parts by angular momentum are those within its PAW sphere, which misses much of a diffuse orbital and can take in some of a neighbour's. Places are in Å from the defect's middle. They and the axes are in the Cartesian frame of the primitive cell below. A small v is a vacancy.", "notes": ["Spin lies in the d shell of Ag. Except in high-spin d⁵ and octahedral d³, the missing orbital term can change its couplings by up to a factor of three, or even their sign."], "structure_in_HSE06": {"in_words": "One Ag lies on a 4-fold site of Si, with 4 C at 2.14 to 2.16 Å.", "atoms_as_element_x_y_z_spin": ["Ag 0.00 0.00 0.00 0.20", "C 0.05 2.01 -0.74 0.23", "C 1.77 -0.97 -0.73 0.31", "C -1.75 -1.02 -0.73 0.01", "C 0.02 0.00 2.16 0.01"]}, "spin_on_all_atoms_by_element": {"HSE06": {"Ag": 0.2, "C": 0.74, "Si": 0.06}, "DD-PBE0": {"Ag": 0.2, "C": 0.73, "Si": 0.07}, "r²SCAN": {"Ag": 0.19, "C": 0.75, "Si": 0.06}, "PBEsol": {"Ag": 0.19, "C": 0.71, "Si": 0.1}, "PBEsol on the mesh": {"Ag": 0.19, "C": 0.7, "Si": 0.11}}, "isotopes": {"¹⁰⁷Ag": {"I": "1/2", "γ/2π_MHz/T": -1.731, "natural_abundance_percent": 51.839, "tests_on_radicals": {"with pure d spin": {"all_electron_a_in_HSE06_MHz": 108, "VASP's_error_percent": {"HSE06": 2}}, "with s-like spin": {"all_electron_a_in_HSE06_MHz": -1759, "VASP's_error_percent": {"HSE06": 1, "r²SCAN": 1, "PBEsol": 0}}, "VASP's_error_in_b_in_HSE06_percent": 1}}, "¹³C": {"I": "1/2", "γ/2π_MHz/T": 10.708, "natural_abundance_percent": 1.07, "tests_on_radicals": {"with s-like spin": {"all_electron_a_in_HSE06_MHz": 288, "VASP's_error_percent": {"HSE06": 1, "r²SCAN": 9, "PBEsol": 5}}, "with pure p spin": {"all_electron_a_in_HSE06_MHz": 83.2, "VASP's_error_percent": {"HSE06": 5, "r²SCAN": 40, "PBEsol": 19}}, "VASP's_error_in_b_in_HSE06_percent": 3}}, "²⁹Si": {"I": "1/2", "γ/2π_MHz/T": -8.465, "natural_abundance_percent": 4.6832, "tests_on_radicals": {"with s-like spin": {"all_electron_a_in_HSE06_MHz": -416, "VASP's_error_percent": {"HSE06": 1, "r²SCAN": -5, "PBEsol": 2}}, "with pure p spin": {"all_electron_a_in_HSE06_MHz": -145, "VASP's_error_percent": {"HSE06": 3, "r²SCAN": -15, "PBEsol": 8}}, "VASP's_error_in_b_in_HSE06_percent": -1}}}, "about_the_shells": "No symmetry was imposed on the runs. The approximate point group has those of the crystal's operations that keep the nearby atoms within 0.07 Å (0.2 Å in a flexible network, if its bonds match), and the main spins and their couplings within 15%, in HSE06 or on a mesh if one was run. Spins and tensors are averaged over it, since the supercell and its k-point often have less symmetry than the defect. Where they split like nuclei by more than that, the group found is too low. A shell is the nuclei of one element that lie about as far from the defect's middle and whose principal values match within about 5% of the largest, by symmetry or by chance. Its values are their mean, and its place, neighbours and axis are those of one of them. Only the defect's own atoms, those with the most spin and the most strongly coupled are given, and none that lies nearly as close to the defect's image in the next cell. The values are for one frozen structure, whose spin can be gathered on fewer atoms than ESR finds. A real centre that hops or tunnels between like distortions shows their average, and one on another of the host's sites may differ.", "shells": [{"nucleus": "¹⁰⁷Ag", "count": 1, "role": "the defect's own", "place_Å": "0.00 0.00 0.00", "from_the_nearest_atom_with_the_most_spin_Å": 2.15, "neighbours": "4 C at 2.14 to 2.16 Å", "spin_on_each_atom": {"HSE06": 0.198, "DD-PBE0": 0.196, "r²SCAN": 0.192, "PBEsol": 0.187, "PBEsol on the mesh": 0.191}, "spin_in_its_sphere_in_HSE06": {"s": -0.003, "p": 0.023, "d": 0.13, "f": 0.001}, "isotropic_a_MHz": {"HSE06": 43.6, "DD-PBE0": 35.4, "r²SCAN": 36.3, "PBEsol": 17.2, "PBEsol on the mesh": 16.1}, "core's_part_of_a_in_HSE06_MHz": 6.07, "axial_b_MHz": {"HSE06": -20.5, "DD-PBE0": -19.7, "r²SCAN": -19.2, "PBEsol": -18.2, "PBEsol on the mesh": -16.7}, "principal_values_in_HSE06_MHz": [76.6, 51.5, 2.68], "axis_of_b_in_HSE06": "-0.60 0.80 0.08"}, {"nucleus": "¹³C", "count": 1, "role": "the one with the most spin in HSE06", "place_Å": "1.77 -0.97 -0.73", "neighbours": "3 Si at 1.81 to 1.84 Å and 1 Ag at 2.15 Å", "spin_on_each_atom": {"HSE06": 0.309, "DD-PBE0": 0.291, "r²SCAN": 0.299, "PBEsol": 0.259, "PBEsol on the mesh": 0.241}, "spin_in_its_sphere_in_HSE06": {"s": 0.011, "p": 0.168}, "isotropic_a_MHz": {"HSE06": 40.5, "DD-PBE0": 33.5, "r²SCAN": 52.1, "PBEsol": 24.0, "PBEsol on the mesh": 24.2}, "core's_part_of_a_in_HSE06_MHz": -35.0, "axial_b_MHz": {"HSE06": 30.1, "DD-PBE0": 28.6, "r²SCAN": 30.1, "PBEsol": 24.9, "PBEsol on the mesh": 22.8}, "principal_values_in_HSE06_MHz": [101, 10.5, 10.3], "axis_of_b_in_HSE06": "0.76 -0.61 -0.24"}, {"nucleus": "¹³C", "count": 1, "place_Å": "0.05 2.01 -0.74", "from_the_nearest_atom_with_the_most_spin_Å": 3.44, "neighbours": "3 Si at 1.81 to 1.83 Å and 1 Ag at 2.14 Å", "spin_on_each_atom": {"HSE06": 0.23, "DD-PBE0": 0.226, "r²SCAN": 0.226, "PBEsol": 0.21, "PBEsol on the mesh": 0.202}, "spin_in_its_sphere_in_HSE06": {"s": 0.008, "p": 0.126}, "isotropic_a_MHz": {"HSE06": 30.5, "DD-PBE0": 25.6, "r²SCAN": 38.1, "PBEsol": 18.7, "PBEsol on the mesh": 20.1}, "core's_part_of_a_in_HSE06_MHz": -26.3, "axial_b_MHz": {"HSE06": 22.7, "DD-PBE0": 22.3, "r²SCAN": 22.7, "PBEsol": 20.2, "PBEsol on the mesh": 19.1}, "principal_values_in_HSE06_MHz": [75.9, 8.01, 7.64], "axis_of_b_in_HSE06": "-0.21 0.96 -0.21"}, {"nucleus": "¹³C", "count": 1, "place_Å": "3.10 -3.56 -0.63", "from_the_nearest_atom_with_the_most_spin_Å": 2.91, "neighbours": "4 Si at 1.87 to 1.90 Å", "spin_on_each_atom": {"HSE06": 0.048, "DD-PBE0": 0.048, "r²SCAN": 0.05, "PBEsol": 0.051, "PBEsol on the mesh": 0.04}, "spin_in_its_sphere_in_HSE06": {"s": 0.003, "p": 0.03}, "isotropic_a_MHz": {"PBEsol": 11.0, "PBEsol on the mesh": 17.7}, "core's_part_of_a_in_HSE06_MHz": -6.19, "axial_b_MHz": {"HSE06": 5.62, "DD-PBE0": 5.7, "r²SCAN": 5.91, "PBEsol": 5.87, "PBEsol on the mesh": 4.1}, "principal_values_in_HSE06_MHz": [24.1, 7.31, 7.21], "axis_of_b_in_HSE06": "-0.64 0.76 0.12"}, {"nucleus": "²⁹Si", "count": 1, "caution": "Some of these results are doubtful; see the notes after them.", "place_Å": "1.56 -2.65 0.00", "from_the_nearest_atom_with_the_most_spin_Å": 1.84, "neighbours": "4 C at 1.84 to 1.90 Å", "spin_on_each_atom": {"HSE06": 0.015, "DD-PBE0": 0.016, "r²SCAN": 0.013, "PBEsol": 0.019, "PBEsol on the mesh": 0.021}, "spin_in_its_sphere_in_HSE06": {"s": -0.002, "p": -0.003, "d": 0.011}, "isotropic_a_MHz": {"HSE06": 22.1, "DD-PBE0": 19.4, "r²SCAN": 20.5, "PBEsol": 13.5, "PBEsol on the mesh": 5.87}, "axial_b_MHz": {"HSE06": -0.72, "DD-PBE0": -0.74, "r²SCAN": -0.66, "PBEsol": -0.75, "PBEsol on the mesh": -0.51}, "principal_values_in_HSE06_MHz": [23.1, 22.5, 20.6], "axis_of_b_in_HSE06": "0.16 0.86 -0.48", "notes_on_the_results": {"caution": ["Between the one k-point and the mesh, PBEsol differs by over a third in this shell's largest hyperfine coupling, so every method is rough there."]}}, {"nucleus": "¹³C", "count": 1, "place_Å": "-1.53 4.46 -0.63", "from_the_nearest_atom_with_the_most_spin_Å": 6.35, "neighbours": "4 Si at 1.87 to 1.90 Å", "spin_on_each_atom": {"HSE06": 0.045, "DD-PBE0": 0.046, "r²SCAN": 0.048, "PBEsol": 0.05, "PBEsol on the mesh": 0.038}, "spin_in_its_sphere_in_HSE06": {"s": 0.003, "p": 0.028}, "isotropic_a_MHz": {"PBEsol": 10.4, "PBEsol on the mesh": 17.5}, "core's_part_of_a_in_HSE06_MHz": -5.91, "axial_b_MHz": {"HSE06": 5.34, "DD-PBE0": 5.5, "r²SCAN": 5.66, "PBEsol": 5.79, "PBEsol on the mesh": 3.91}, "principal_values_in_HSE06_MHz": [22.3, 6.35, 6.29], "axis_of_b_in_HSE06": "-0.36 0.93 -0.11"}, {"nucleus": "²⁹Si", "count": 1, "caution": "Some of these results are doubtful; see the notes after them.", "place_Å": "-1.50 2.66 -0.01", "from_the_nearest_atom_with_the_most_spin_Å": 4.94, "neighbours": "4 C at 1.83 to 1.90 Å", "spin_on_each_atom": {"HSE06": 0.016, "DD-PBE0": 0.017, "r²SCAN": 0.015, "PBEsol": 0.02, "PBEsol on the mesh": 0.022}, "spin_in_its_sphere_in_HSE06": {"s": -0.002, "p": -0.002, "d": 0.01}, "isotropic_a_MHz": {"HSE06": 17.4, "DD-PBE0": 15.6, "PBEsol": 10.9, "PBEsol on the mesh": 2.72}, "axial_b_MHz": {"HSE06": -0.82, "DD-PBE0": -0.83, "r²SCAN": -0.79, "PBEsol": -0.85, "PBEsol on the mesh": -0.59}, "principal_values_in_HSE06_MHz": [18.5, 18.0, 15.7], "axis_of_b_in_HSE06": "0.82 -0.34 -0.46", "notes_on_the_results": {"caution": ["Between the one k-point and the mesh, PBEsol differs by over a third in this shell's largest hyperfine coupling, so every method is rough there."]}}, {"nucleus": "²⁹Si", "count": 2, "place_Å": "3.11 0.01 -0.01", "from_the_nearest_atom_with_the_most_spin_Å": 1.81, "neighbours": "4 C at 1.81 to 1.90 Å", "spin_on_each_atom": {"HSE06": 0.003, "DD-PBE0": 0.003, "r²SCAN": 0.002, "PBEsol": 0.005, "PBEsol on the mesh": 0.005}, "spin_in_its_sphere_in_HSE06": {"s": -0.002, "p": -0.004, "d": 0.005}, "isotropic_a_MHz": {"HSE06": 16.5, "DD-PBE0": 14.4, "r²SCAN": 15.8, "PBEsol on the mesh": 10.1}, "axial_b_MHz": {"HSE06": 0.19, "DD-PBE0": 0.17, "r²SCAN": 0.24, "PBEsol": 0.15, "PBEsol on the mesh": 0.13}, "principal_values_in_HSE06_MHz": [16.9, 16.4, 16.2], "axis_of_b_in_HSE06": "0.55 0.55 0.62"}], "agreement_between_methods": {"about": "Each is against HSE06. The overlap is 1 − Σ|s − s′|/Σ(|s| + |s′|) over all atoms, and is 1 where their spins are the same. The counts and the mean are over the shells above that have a principal value of 5 MHz or more in HSE06, and the mean is of the changes' sizes, in the principal value whose axis lies nearest to that of HSE06's largest.", "DD-PBE0": {"overlap_of_the_atoms'_spins": 0.98, "shells_with_the_same_sign_of_a": "8 of 8", "same_strongest_shell": true, "mean_change_in_the_largest_principal_value_percent": 9}, "r²SCAN": {"overlap_of_the_atoms'_spins": 0.98, "shells_with_the_same_sign_of_a": "8 of 8", "same_strongest_shell": true, "mean_change_in_the_largest_principal_value_percent": 12}, "PBEsol": {"overlap_of_the_atoms'_spins": 0.92, "shells_with_the_same_sign_of_a": "8 of 8", "same_strongest_shell": true, "mean_change_in_the_largest_principal_value_percent": 26}}, "host_crystal": {"space_group": "P6_3mc", "primitive_cell_Å": ["3.0779 0.0000 0.0000", "-1.5390 2.6655 0.0000", "0.0000 0.0000 10.0772"], "supercell_matrix": [[0, 4, 0], [2, -1, -1], [-5, -2, 0]], "nearest_image_Å": 12.3}, "run_times": ["a rough start in PBEsol or PBEsol+U, an HSE06 relaxation, and the couplings in HSE06 and then in the three other methods, and in PBEsol on a mesh, in VASP (160 atoms): 5,699 s on 16 vCPUs (AMD EPYC)."]}